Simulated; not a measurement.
{"material": "AlN with Be on 4.17% of the cation sites and O on 4.17% of the anion sites, stress-free", "wanted": "its permittivity, stiffness and piezoelectric constants", "series": ["AlN with 2 X on cation sites and 2 O on anion sites, in a cell of 48 formula units, stress-free: the element X changes", "AlN with n Be on cation sites and n O on anion sites, in a cell of 48 formula units, stress-free: the number n changes", "Wurtzites with 2 Be on cation sites and 2 O on anion sites, in a cell of 48 formula units, stress-free: the host changes"], "method": "Plane-wave PAW DFT in our DFT code, at 0 K, in a neutral periodic cell of 48 formula units, Al46Be2N46O2, with a smooth cutoff centred at 570 eV (510 in HSE06). Structures were searched with the learned potential PET-MAD, and relaxed on the forces of r²SCAN+rVV10. The cations are in one fixed quasi-random arrangement. Vacancies and guest anions are on the lowest sites that a search of the stress-free phase found. The cell's a and c are relaxed, and it keeps its hexagonal shape. Values in r²SCAN, PBEsol, LDA and HSE06 are each relaxed again in that functional, on its own lattice. Gaps are between the last filled and the first empty level on four k-points that include Γ, after a search for lower electronic states. Optical permittivities and Born charges are by perturbation theory, on k-points that our DFT code refines. The ions' harmonic response, the stiffness and the Berry phases are by finite differences on the k-point (¼, ¼, ¼), and in HSE06 on those four points.", "definitions": "Permittivities are relative and at fixed strain, stiffnesses are at fixed field, and piezoelectric constants are the proper ones. All are those of one domain, with no part from moving walls, hopping defects or a change of phase. Axis 3 is c, from a cation to the anion that it bonds along c, and the tensors are averaged about it. d33f = e33/C33 and e31f = e31 − e33·C13/C33 are a clamped film's, kt² = e33²/(e33² + ε₀·ε33·C33), and the sound speed is the longitudinal one at open circuit. The effective polar frequency is that at which one vibration with all the Born charges' strength would give the ions' part of the permittivity. The shifts are means along axis 3, for a field or a strain along it, and linearity is tested only there. Coordinations are Hoppe's effective ones.", "known_errors": ["Mean errors of r²SCAN+rVV10 against measurements at room temperature, with marks that were set beforehand: undoped wurtzites' stiffness, 5% on 15 values (mark 10%); undoped wurtzites' piezoelectric constants, 17% on 6 values (mark 20%); undoped wurtzites' static permittivity, 8% on 5 values (mark 15%); AlScN's stiffness, 5% on 14 values (mark 10%) and 8% on 6 changes with doping (mark 50%); AlScN's piezoelectric constants e, 10% on 11 values (mark 20%) and 22% on 2 changes with doping (mark 50%); AlScN's piezoelectric constants d, 13% on 7 values (mark 30%); d33 in wurtzite alloys other than AlScN, 57% on 4 values (mark 30%), which misses; their gain in d33, 37% on 6 changes with doping (mark 50%); AlN alloys' coupling, 36% on 7 values (mark 30%) and 65% on 2 changes with doping (mark 50%), which misses; AlN alloys' sound speed, 6% on 5 values (mark 7%) and 20% on 3 changes with doping (mark 50%); AlN alloys' static permittivity, 19% on 8 values (mark 20%); wurtzites' optical permittivity, 12% on 11 values (mark 10%) and 37% on 5 changes with doping (mark 50%), which misses.", "For AlN and its alloys alone, the sizes were off by these amounts: static permittivity −35 to +15% (9 values); constants e −13 to +24% (14 values); constants d −22 to +28% (9 values); coupling −4 to +94% (7 values); stiffness −16 to +14% (19 values); optical permittivity −6 to −3% (3 values).", "Most alloys' measured values are films' or resonators', and laboratories differ by up to about half, so that error may not all be the method's. Strained films, GaN's piezoelectric constants and hosts other than AlN, GaN and ZnO weren't checked against measurements.", "Against denser k-meshes, in three alloys, the semilocal permittivities, stiffnesses and e33 moved by 0.2% at most, and the shears' e by under 2%.", "In 8 polar cells VASP, along our DFT code's patterns of shifts, differed on average by 12.6% in the ions' part of ε33, 1.2% in e33 and 0.3% in C33.", "In 12 nitride alloys, the standard deviation between two or three quasi-random arrangements was 0 to 8% in e33, 1 to 12% in d33f and 0 to 5% in ε33."], "phases": {"wurtzite": {"static_permittivity_33": {"r²SCAN+rVV10": 9.11, "r²SCAN": 9.12, "PBEsol": 9.77, "LDA": 9.52, "HSE06": 9.1}, "static_permittivity_11": {"r²SCAN+rVV10": 7.8, "r²SCAN": 7.81, "PBEsol": 8.34, "LDA": 8.16, "HSE06": 7.76}, "optical_permittivity_33": {"r²SCAN+rVV10": 4.32, "r²SCAN": 4.3, "PBEsol": 4.7, "LDA": 4.6, "HSE06": 4.24}, "optical_permittivity_11": {"r²SCAN+rVV10": 4.13, "r²SCAN": 4.12, "PBEsol": 4.48, "LDA": 4.39, "HSE06": 4.07}, "e33_C_per_m2": {"r²SCAN+rVV10": 1.53, "r²SCAN": 1.49, "PBEsol": 1.62, "LDA": 1.68, "HSE06": 1.55}, "e31_C_per_m2": {"r²SCAN+rVV10": -0.53, "r²SCAN": -0.51, "PBEsol": -0.56, "LDA": -0.58, "HSE06": -0.54}, "e15_C_per_m2": {"r²SCAN+rVV10": -0.28, "r²SCAN": -0.26, "PBEsol": -0.3, "LDA": -0.31, "HSE06": -0.29}, "d33_pm_per_V": {"r²SCAN+rVV10": 5.2, "r²SCAN": 5.0, "PBEsol": 6.1, "LDA": 6.1, "HSE06": 5.3}, "d31_pm_per_V": {"r²SCAN+rVV10": -2.0, "r²SCAN": -2.0, "PBEsol": -2.4, "LDA": -2.4, "HSE06": -2.1}, "d15_pm_per_V": {"r²SCAN+rVV10": -2.3, "r²SCAN": -2.2, "PBEsol": -2.7, "LDA": -2.8, "HSE06": -2.4}, "d33f_pm_per_V": {"r²SCAN+rVV10": 4.04, "r²SCAN": 3.92, "PBEsol": 4.64, "LDA": 4.61, "HSE06": 4.14}, "e31f_C_per_m2": {"r²SCAN+rVV10": -0.95, "r²SCAN": -0.91, "PBEsol": -1.04, "LDA": -1.08, "HSE06": -0.98}, "thickness_coupling_kt2_percent": {"r²SCAN+rVV10": 7.1, "r²SCAN": 6.7, "PBEsol": 8.0, "LDA": 8.4, "HSE06": 7.4}, "C33_GPa": {"r²SCAN+rVV10": 380, "r²SCAN": 379, "PBEsol": 349, "LDA": 365, "HSE06": 376}, "C11_GPa": {"r²SCAN+rVV10": 393, "r²SCAN": 392, "PBEsol": 362, "LDA": 379, "HSE06": 391}, "C12_GPa": {"r²SCAN+rVV10": 134, "r²SCAN": 131, "PBEsol": 129, "LDA": 135, "HSE06": 134}, "C13_GPa": {"r²SCAN+rVV10": 105, "r²SCAN": 103, "PBEsol": 104, "LDA": 109, "HSE06": 107}, "C44_GPa": {"r²SCAN+rVV10": 120, "r²SCAN": 121, "PBEsol": 109, "LDA": 113, "HSE06": 120}, "sound_speed_along_c_km_per_s": {"r²SCAN+rVV10": 11.2, "r²SCAN": 11.19, "PBEsol": 10.83, "LDA": 10.97, "HSE06": 11.16}, "gap_eV": {"r²SCAN+rVV10": 4.83, "r²SCAN": 4.84, "PBEsol": 4.05, "LDA": 4.34, "HSE06": 5.57}, "lattice_constants_A": {"r²SCAN+rVV10": [3.097, 4.95], "r²SCAN": [3.101, 4.956], "PBEsol": [3.106, 4.96], "LDA": [3.082, 4.921], "HSE06": [3.099, 4.945]}, "what_explains_them_in_r²SCAN+rVV10": {"c_over_a": 1.598, "mean_u": 0.3806, "least_and_most_buckling_of_a_column_A": [0.58, 0.68], "volume_per_cation_site_A3": 20.56, "density_g_per_cm3": 3.257, "by_element": {"Al": {"coordination": 4.0, "bond_A": 1.884, "bader_charge_e": 2.5, "born_charge_11_33_e": [2.53, 2.68], "shift_against_N_pm_per_MV_per_cm": 0.2, "shift_against_N_pm_per_percent_of_strain": 0.94}, "Be": {"coordination": 3.0, "bond_A": 1.717, "bader_charge_e": 1.73, "born_charge_11_33_e": [1.7, 1.93], "shift_against_N_pm_per_MV_per_cm": 0.21, "shift_against_N_pm_per_percent_of_strain": 0.76}, "N": {"coordination": 4.0, "bond_A": 1.878, "bader_charge_e": -2.5, "born_charge_11_33_e": [-2.51, -2.66]}, "O": {"coordination": 3.1, "bond_A": 1.852, "bader_charge_e": -1.77, "born_charge_11_33_e": [-2.2, -2.45], "shift_against_N_pm_per_MV_per_cm": -0.03, "shift_against_N_pm_per_percent_of_strain": -0.37}}, "largest_shear_stress_that_the_held_shape_leaves_GPa": 0.6, "vacancies'_and_guest_anions'_sites": [{"what": "O", "bonded_sites": ["Al", "Al", "Al", "Be"], "nearest_dopant_A": 1.9}, {"what": "O", "bonded_sites": ["Al", "Al", "Al", "Be"], "nearest_dopant_A": 1.9}], "effective_polar_frequency_11_33_per_cm": [668, 621], "ions'_part_of_the_permittivity_33": {"linear": 4.79, "between fields of ±1 MV/cm": 4.79}, "with_the_ions_clamped": {"e33_C_per_m2": -0.43, "C33_GPa": 473}, "ions'_part_of_e33_C_per_m2": {"linear": 1.96, "between strains of ±0.5%": 1.96}}}}, "changes": {"from": "AlN, stress-free", "the wurtzite phase's static permittivity along c": {"r²SCAN+rVV10": -0.04, "r²SCAN": -0.05, "PBEsol": -0.02, "LDA": -0.01, "HSE06": -0.05, "methods_agree_on_the_sign": "too close to tell"}, "the wurtzite phase's e33, in C/m²": {"r²SCAN+rVV10": 0.02, "r²SCAN": 0.03, "PBEsol": 0.03, "LDA": 0.04, "HSE06": 0.02, "methods_agree_on_the_sign": "yes"}, "the wurtzite phase's d33 with its plane clamped, in pm/V": {"r²SCAN+rVV10": 0.12, "r²SCAN": 0.11, "PBEsol": 0.16, "LDA": 0.18, "HSE06": 0.12, "methods_agree_on_the_sign": "yes"}, "the wurtzite phase's thickness coupling kt², in %": {"r²SCAN+rVV10": 0.3, "r²SCAN": 0.3, "PBEsol": 0.4, "LDA": 0.5, "HSE06": 0.3, "methods_agree_on_the_sign": "yes"}, "the wurtzite phase's C33, in GPa": {"r²SCAN+rVV10": -4, "r²SCAN": -5, "PBEsol": -5, "LDA": -6, "HSE06": -5, "methods_agree_on_the_sign": "yes"}}, "r²SCAN+rVV10_structure_of_the_wurtzite_phase": {"cell_A": [[9.292, 0.0, 0.0], [0.0, 10.729, 0.0], [0.0, 0.0, 9.9]], "fractional_positions": {"Al": "0.0027 0.0006 0.9992; 0.1683 0.2497 0.9998; 0.0006 0.1679 0.2498; 0.1670 0.4163 0.2496; 0.0027 0.9998 0.4992; 0.1674 0.2489 0.4996; 0.0001 0.1671 0.7496; 0.1672 0.4168 0.7496; 0.0007 0.5000 0.9992; 0.1696 0.7514 0.9994; 0.0052 0.6670 0.2493; 0.1723 0.9186 0.2542; 0.0006 0.5005 0.4993; 0.1697 0.7540 0.5000; 0.0010 0.6671 0.7491; 0.1686 0.9177 0.7470; 0.3355 0.9998 0.9998; 0.5002 0.2500 0.9998; 0.3347 0.1636 0.2542; 0.5006 0.4166 0.2499; 0.4973 0.2463 0.5003; 0.3337 0.1655 0.7475; 0.5010 0.4168 0.7498; 0.3344 0.5002 0.9997; 0.5038 0.7490 0.0034; 0.3362 0.6664 0.2491; 0.5047 0.9123 0.2478; 0.3339 0.4998 0.4997; 0.5032 0.7471 0.4967; 0.3349 0.6674 0.7492; 0.4972 0.9177 0.7468; 0.6674 0.9997 0.9986; 0.8337 0.2509 0.9998; 0.6674 0.1667 0.2490; 0.8309 0.4204 0.2502; 0.6703 0.9995 0.4987; 0.8329 0.2500 0.4995; 0.6665 0.1665 0.7493; 0.8327 0.4175 0.7497; 0.6669 0.5025 0.0040; 0.8355 0.7503 0.9972; 0.8376 0.9184 0.2487; 0.6664 0.4998 0.4974; 0.8320 0.7475 0.4966; 0.6673 0.6672 0.7490; 0.8337 0.9162 0.7488", "Be": "0.3052 0.0147 0.5130; 0.6386 0.6509 0.2628", "N": "0.0038 0.0004 0.1910; 0.1686 0.2492 0.1914; 0.9991 0.1667 0.4408; 0.1670 0.4166 0.4407; 0.9994 0.0002 0.6906; 0.1665 0.2504 0.6909; 0.0005 0.1672 0.9410; 0.1674 0.4168 0.9410; 0.9997 0.5018 0.1905; 0.1698 0.7518 0.1912; 0.0016 0.6684 0.4387; 0.1736 0.9213 0.4446; 0.0003 0.5005 0.6907; 0.1675 0.7500 0.6910; 0.0018 0.6674 0.9415; 0.1687 0.9174 0.9393; 0.3393 0.9978 0.1913; 0.5002 0.2491 0.1915; 0.3317 0.1598 0.4447; 0.4993 0.4143 0.4412; 0.3329 0.0007 0.6838; 0.5006 0.2501 0.6913; 0.3343 0.1661 0.9398; 0.5015 0.4172 0.9416; 0.3331 0.4998 0.1908; 0.5076 0.7455 0.1949; 0.3347 0.6678 0.4404; 0.3340 0.5005 0.6910; 0.5013 0.7512 0.6870; 0.3363 0.6672 0.9410; 0.5013 0.9156 0.9397; 0.6699 0.9980 0.1906; 0.8334 0.2517 0.1911; 0.6659 0.1644 0.4401; 0.8339 0.4166 0.4411; 0.6663 0.9990 0.6883; 0.8329 0.2503 0.6909; 0.6674 0.1662 0.9408; 0.8329 0.4178 0.9415; 0.6650 0.5062 0.1946; 0.6669 0.6651 0.4334; 0.8355 0.9147 0.4381; 0.6666 0.5009 0.6896; 0.8339 0.7497 0.6888; 0.6697 0.6679 0.9407; 0.8348 0.9166 0.9411", "O": "0.5167 0.9089 0.4346; 0.8509 0.7577 0.1840"}}, "run_times": ["one phase's search with PET-MAD, and its r²SCAN+rVV10 relaxations in our DFT code, 2 runs (96 atoms): 724 to 1,337 s each on 8 vCPUs (Intel Xeon).", "r²SCAN+rVV10 relaxations and responses to fields and strains, for 1 phase, in our DFT code (96 atoms): 534 s on 16 vCPUs (AMD EPYC).", "the phases relaxed again in r²SCAN, in our DFT code, with steps from PET-MAD (96 atoms): 52 s on 8 vCPUs (Intel Xeon).", "r²SCAN relaxations and responses to fields and strains, for 1 phase, in our DFT code (96 atoms): 604 s on 16 vCPUs (Intel Xeon 6975P-C).", "the phases relaxed again in PBEsol, in our DFT code, with steps from PET-MAD (96 atoms): 41 s on 8 vCPUs (Intel Xeon).", "PBEsol relaxations and responses to fields and strains, for 1 phase, in our DFT code (96 atoms): 365 s on 16 vCPUs (AMD EPYC).", "the phases relaxed again in LDA, in our DFT code, with steps from PET-MAD (96 atoms): 37 s on 8 vCPUs (Intel Xeon).", "LDA relaxations and responses to fields and strains, for 1 phase, in our DFT code (96 atoms): 1,508 s on 16 vCPUs (Intel Xeon).", "HSE06 relaxations and responses to fields and strains, for 1 phase, in our DFT code (96 atoms): 8,458 s on 16 vCPUs (Intel Xeon)."]}